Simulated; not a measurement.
{"formula": "CaRh2Al9", "space_group": "I4_1/amd", "property": "optical response and colour of a metal", "method": {"name": "r²SCAN", "program": "dft", "known_error": "In our tests on 21 metals, its reflectance near 633 nm missed the measured one by 4 percentage points in the median, but by 19 to 28 in copper, TiN and AuAl₂, and in an earlier test by 38 in VN."}, "notes": ["The spectrum is that of independent particles, without local fields or spin–orbit coupling. The free electrons' damping isn't calculated, but taken as 0.1 eV. The transitions between bands are smeared by 0.1 eV, and their lifetimes, which would smooth peaks and dips, are left out.", "A reflectance is a flat surface's at normal incidence, and the colour is that of its mirror reflection in daylight. They and ε are means over polarisations. The film is free-standing and has that mean ε, and the sunlight is AM1.5G. The sphere is far smaller than the wavelength, and a value for a range is a mean over photon energy.", "The lowest plasmon is taken as the first energy at which ε₁ rises through zero with an ε₂ under 2, or under 5 if that zero is sharp. The strongest peak of energy loss can lie far higher. Over 8 eV ε₁ often grazes zero, so the plasmon can be many eV wide, and another zero could have counted. Its energy hasn't been tested against measurement."], "structure": {"origin_choice": 2, "cell": {"a": 10.76, "c": 6.849}, "sites": [["Ca", "4a", 0, 0.75, 0.125], ["Rh", "8d", 0, 0, 0.5], ["Al", "4b", 0, 0.25, 0.375], ["Al", "32i", 0.1226, 0.0502, 0.1854]], "relaxed_in": "r²SCAN", "starting_structure": "a calculated one from the Alexandria database"}, "values": {"unscreened_plasma_energy_of_free_electrons_eV": 2.77, "least_unscreened_plasma_energy_over_polarisations_eV": 2.24, "polarisation_of_plasmon_and_onset": "along c", "lowest_plasmon_eV": 16.41, "interband_onset_eV": null, "reflectance_percent": {"450 nm": 60, "550 nm": 59, "633 nm": 60, "650 nm": 60}, "permittivity_at_633_nm": {"ε1": -2.2, "ε2": 28}, "interband_ε2": {"0.5 eV": 88, "0.75 eV": 57, "1 eV": 35, "1.25 eV": 31, "1.5 eV": 36, "2 eV": 27, "3 eV": 16, "5 eV": 9.2}, "plasmonic_quality_−ε1/ε2_at_633_nm": 0.08, "colour_CIELAB": {"L*": 82, "a*": 0, "b*": 0, "C*": 0}, "sunlight_absorbed_by_an_opaque_piece_percent": 38, "daylight_through_a_10_nm_film_percent": 17, "width_of_hyperbolic_range_eV": 0.0, "absorption_of_a_small_sphere_in_water_um2_per_um3": {"400 to 700 nm": 12, "700 to 1350 nm": 4.1}, "mean_interband_ε2_from_800_to_2500_nm": 45}, "ground_state": {"method": "r²SCAN", "program": "dft", "energy_above_hull_meV_per_atom": 43, "magnetic_order": "none"}, "notes_on_the_results": {"notes": ["The free electrons' plasma energy is 2.77 eV (2.2 across c and 3.6 along c). The plasmon is given for light polarised along c, where the crystal conducts best. That polarisation's ε₁ first rises through zero at 2.08 eV, but with an ε₂ of 20 that is too damped to count as a plasmon. The lowest zero that is sharp, or has little loss, is the plasmon at 16.41 eV.", "For light polarised along c, the ε₂ of the transitions between bands is already over 1 at 0.3 eV, the lowest energy that is looked at, so no onset is given. A clear window, in which it stays under 1 just above the plasmon, is looked for only where the plasmon lies under 5 eV.", "At 633 nm, depending on the polarisation, it reflects 62% across c and 55% along c, a contrast of 8 points by the unrounded values.", "The absorption of a small sphere of it in water has no strong, clear peak between 0.5 and 5 eV, but rises to 57 μm² per μm³ by 5 eV. The sphere's plasmon needs ε₁ near −3.5 and a small ε₂.", "From 0.49 eV to 1.78 eV, ε₁ is negative for one polarisation and positive for another, and that is the widest of several such stretches. But to count as hyperbolic it has to be larger in size than ε₂ in both, and no such range is 0.05 eV wide. Within that stretch it comes nearest at 1.25 eV, where ε is 13 + 35i across c and −9.4 + 25i along c."]}, "run_times": {"this_property": ["r²SCAN single point with independent-particle optics (24 atoms, 160 k-points, 80-point k-mesh for the optics, 220 bands, k·p interpolation between the k-points): 45 s on 16 vCPUs (AMD EPYC)."]}}